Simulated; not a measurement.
{"formula": "CaMgAuAl", "space_group": "Amm2", "property": "optical response and colour of a metal", "method": {"name": "r²SCAN", "program": "dft", "known_error": "In our tests on 21 metals, its reflectance near 633 nm missed the measured one by 4 percentage points in the median, but by 19 to 28 in copper, TiN and AuAl₂, and in an earlier test by 38 in VN."}, "notes": ["The spectrum is that of independent particles, without local fields or spin–orbit coupling. The free electrons' damping isn't calculated, but taken as 0.1 eV. The transitions between bands are smeared by 0.1 eV, and their lifetimes, which would smooth peaks and dips, are left out.", "A reflectance is a flat surface's at normal incidence, and the colour is that of its mirror reflection in daylight. They and ε are means over polarisations. The film is free-standing and has that mean ε, and the sunlight is AM1.5G. The sphere is far smaller than the wavelength, and a value for a range is a mean over photon energy. The dip is the lowest clear local minimum from 390 to 750 nm, and its place is only rough.", "r²SCAN puts the filled d bands of Au too high, so any transitions from them begin too low, in a true metal by some tenths of an eV.", "The lowest plasmon is taken as the first energy at which ε₁ rises through zero with an ε₂ under 2, or under 5 if that zero is sharp. The strongest peak of energy loss can lie far higher. Over 8 eV ε₁ often grazes zero, so the plasmon can be many eV wide, and another zero could have counted. Its energy hasn't been tested against measurement."], "values": {"unscreened_plasma_energy_of_free_electrons_eV": 4.15, "least_unscreened_plasma_energy_over_polarisations_eV": 3.68, "polarisation_of_plasmon_and_onset": "along b", "lowest_plasmon_eV": 11.88, "interband_onset_eV": null, "reflectance_percent": {"450 nm": 59, "550 nm": 55, "633 nm": 54, "650 nm": 54}, "permittivity_at_633_nm": {"ε1": -1.3, "ε2": 18}, "dip_in_reflectance": {"wavelength_nm": 690, "reflectance_percent": 53}, "interband_ε2": {"0.5 eV": 80, "0.75 eV": 46, "1 eV": 36, "1.25 eV": 20, "1.5 eV": 16, "2 eV": 18, "3 eV": 12, "5 eV": 3.8}, "plasmonic_quality_−ε1/ε2_at_633_nm": 0.07, "colour_CIELAB": {"L*": 79, "a*": 0, "b*": -3, "C*": 3}, "sunlight_absorbed_by_an_opaque_piece_percent": 37, "daylight_through_a_10_nm_film_percent": 25, "width_of_hyperbolic_range_eV": 0.0, "absorption_of_a_small_sphere_in_water_um2_per_um3": {"400 to 700 nm": 17, "700 to 1350 nm": 6.5}, "mean_interband_ε2_from_800_to_2500_nm": 35}, "structure": {"cell": {"a": 7.6, "b": 4.384, "c": 10.504}, "sites": [["Ca", "2a", 0, 0, 0], ["Ca", "2b", 0.5, 0, 0.1255], ["Mg", "4c", 0.1993, 0, 0.7139], ["Au", "2a", 0, 0, 0.2903], ["Au", "2b", 0.5, 0, 0.8504], ["Al", "4c", 0.3114, 0, 0.4088]], "relaxed_in": "r²SCAN", "starting_structure": "a calculated one from the Open Quantum Materials Database"}, "ground_state": {"method": "r²SCAN", "program": "dft", "energy_above_hull_meV_per_atom": 15, "magnetic_order": "none"}, "notes_on_the_results": {"notes": ["The free electrons' plasma energy is 4.15 eV (4.3 along a, 4.5 along b and 3.7 along c). The plasmon is given for light polarised along b, where the crystal conducts best. That polarisation's ε₁ first rises through zero at 1.47 eV, but with an ε₂ of 19 that is too damped to count as a plasmon. The lowest zero that is sharp, or has little loss, is the plasmon at 11.88 eV.", "For light polarised along b, the ε₂ of the transitions between bands is already over 1 at 0.3 eV, the lowest energy that is looked at, so no onset is given. A clear window, in which it stays under 1 just above the plasmon, is looked for only where the plasmon lies under 5 eV.", "At 633 nm, by axis, ε is −4.8 + 14i along a, −0.16 + 25i along b and 0.97 + 16i along c. Depending on the polarisation, it reflects 56% along a, 57% along b and 49% along c, a contrast of 8 points.", "The absorption of a small sphere of it in water has no strong, clear peak between 0.5 and 5 eV, but rises to 115 μm² per μm³ by 5 eV. The sphere's plasmon needs ε₁ near −3.5 and a small ε₂.", "From 1.69 eV to 2.38 eV, ε₁ is negative for one polarisation and positive for another, and that is the widest of several such stretches. But to count as hyperbolic it has to be larger in size than ε₂ in both, and no such range is 0.05 eV wide. Within that stretch it comes nearest at 1.84 eV, where ε is −6.1 + 15i along a, 2.0 + 21i along b and 1.1 + 16i along c."]}, "run_times": {"this_property": ["r²SCAN single point with independent-particle optics (8 atoms, 320 k-points, 80-point k-mesh for the optics, 104 bands, k·p interpolation between the k-points): 80 s on 4 vCPUs (AMD EPYC)."]}}